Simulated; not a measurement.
{"material": "amorphous Mg₀.₇Tb₀.₃O₁.₁₅ on GaN", "family": "amorphous insulators on GaN and silicon carbide", "design": {"channel": "GaN", "host": "Mg", "guest": "Tb", "share": 0.3, "nitrogen": 0}, "what": "one cell of amorphous Mg₀.₇Tb₀.₃O₁.₁₅", "formula": "Mg38Tb16O62", "method": "Quenched from the melt with the learned potential PET-MAD, which also gave the vibrations, and relaxed with its cell in r²SCAN (our DFT code). The gap with vibrations is from one snapshot, so its difference from the gap at rest is noisy. A gap is at Γ. It passes over one filled level for every 20 anions, and up to as many empty ones that are spread over fewer than ten atoms. The optical permittivity is from r²SCAN in VASP.", "check_against_measurements": {"summary": "Barriers for holes were compared with 18 photoemission values from three groups, mostly of simple oxides on GaN. A change of insulator within one group's values was 0.63 eV off, against 1.03 eV for predicting no change, but among the metal oxides alone it was hardly better than predicting no change. Barriers for electrons failed the same check (1.6 eV off, no better than no change), and oxynitrides, the interface's own dipole and the other properties are unchecked.", "properties": {"barrier for holes": {"bar": "missed, with an error in a change of 0.63 eV, where 0.5 was allowed and predicting no change gives 1.03", "least_change_taken_as_resolved": "0.65 eV"}}, "failed": {"barrier for electrons": "an error in a change of 1.63 eV, against a bar of 0.50 and 1.60 for predicting no change"}}, "known_limit": "Against 12 measured cases on GaN and SiC, ten of this method's conduction edges were within about 0.8 eV, as often high as low. MgO's was about 3 eV too low, and that of an oxide of Al and Ti 1.5 eV too high. So a change in the barrier for electrons between insulators was no better than predicting none. Where our DFT code holds a lanthanide's 4f shell in the core, it uses pslibrary's PAW files with an added f projector. That projector was set by agreement with VASP, so a repeat in VASP isn't wholly independent.", "caveats": ["The learned potential treated Tb as Y. DFT has Tb with its 4f shell in the core, so the edges leave out any 4f levels.", "By our own rule, a cell is partly crystallised if its cations' strongest Bragg peak is over half a perfect crystal's. Glassy ones have 0.15 to 0.4 of it, and some lie between.", "The hybrid's gaps of these glasses can miss those of real films by about 2 eV either way. Silica's is 9.9 eV against a measured 8.9 (Afanas'ev and Stesmans, 2000), and MgO's barriers on GaN are 2.3 eV for holes and 0.1 for electrons, against a measured 1.2 and 2.8 (Supardan and colleagues, 2019)."], "quench_ps": 13.8, "partly_crystallised": false, "density_g_cm3": 4.875, "optical_permittivity_zz": 3.254, "gap_ev": {"r2scan": 3.492, "hse06": 4.434, "dielectric_dependent_pbe0": 5.68, "dielectric_dependent_pbe0_with_vibrations": 5.399}, "cations": {"Mg": {"anions_around": 4.237, "median_bond_angstrom": 1.994}, "Tb": {"anions_around": 6.312, "median_bond_angstrom": 2.326}}, "largest_force_left_ev_angstrom": 0.036, "structure_from_learned_potential": {"lattice_angstrom": [[11.5, 0.0, 0.0], [0.0, 11.5, 0.0], [0.0, 0.0, 11.5]], "sites_fractional": [["O", 0.4888, 0.4964, 0.9064], ["O", 0.4044, 0.1146, 0.5248], ["Tb", 0.1571, 0.2108, 0.7292], ["O", 0.2627, 0.22, 0.0558], ["Mg", 0.508, 0.1415, 0.7218], ["Mg", 0.6059, 0.8181, 0.3546], ["Mg", 0.4786, 0.5358, 0.1602], ["Mg", 0.9421, 0.5532, 0.0698], ["O", 0.0458, 0.899, 0.2382], ["Tb", 0.9832, 0.5873, 0.6036], ["O", 0.036, 0.7231, 0.4672], ["Mg", 0.6404, 0.4513, 0.9863], ["Tb", 0.9679, 0.765, 0.88], ["O", 0.8324, 0.4196, 0.0728], ["Mg", 0.3428, 0.4535, 0.3448], ["Mg", 0.3105, 0.2566, 0.4897], ["Mg", 0.8239, 0.8575, 0.6771], ["O", 0.7939, 0.2213, 0.8694], ["O", 0.1523, 0.2175, 0.5432], ["Mg", 0.5203, 0.2664, 0.2305], ["O", 0.3891, 0.4073, 0.5115], ["Mg", 0.9368, 0.3124, 0.1543], ["Tb", 0.739, 0.5962, 0.7657], ["Mg", 0.8721, 0.3772, 0.9068], ["O", 0.6401, 0.567, 0.1178], ["O", 0.6033, 0.8374, 0.1797], ["Mg", 0.5775, 0.1588, 0.4915], ["Tb", 0.4803, 0.7492, 0.6523], ["O", 0.5075, 0.4296, 0.2942], ["O", 0.5976, 0.5855, 0.6477], ["O", 0.1406, 0.739, 0.985], ["O", 0.3762, 0.7657, 0.8453], ["O", 0.1351, 0.5165, 0.6846], ["Mg", 0.0646, 0.3059, 0.4144], ["O", 0.2343, 0.5029, 0.9195], ["O", 0.6573, 0.8306, 0.6695], ["O", 0.3213, 0.833, 0.5609], ["O", 0.06, 0.6222, 0.1929], ["O", 0.8273, 0.9109, 0.8375], ["Mg", 0.3585, 0.7327, 0.4211], ["Mg", 0.9761, 0.0573, 0.2196], ["Mg", 0.82, 0.1842, 0.3683], ["Tb", 0.2186, 0.5844, 0.0861], ["Tb", 0.9105, 0.8646, 0.3986], ["O", 0.0813, 0.3884, 0.1082], ["O", 0.8345, 0.4747, 0.6335], ["O", 0.0835, 0.9674, 0.5406], ["O", 0.3626, 0.5936, 0.6681], ["Mg", 0.1459, 0.0806, 0.4308], ["O", 0.3629, 0.85, 0.304], ["Mg", 0.2183, 0.3284, 0.1852], ["Mg", 0.1502, 0.8142, 0.5582], ["Tb", 0.6495, 0.0234, 0.1929], ["O", 0.9853, 0.103, 0.7266], ["O", 0.1166, 0.7881, 0.7292], ["O", 0.7582, 0.761, 0.4098], ["O", 0.5182, 0.2472, 0.8519], ["O", 0.2323, 0.0354, 0.7576], ["Mg", 0.671, 0.9598, 0.5552], ["Mg", 0.2595, 0.5112, 0.561], ["O", 0.8532, 0.2424, 0.5305], ["Mg", 0.4126, 0.0133, 0.3675], ["O", 0.2285, 0.3245, 0.3491], ["Mg", 0.3461, 0.9869, 0.6379], ["O", 0.5994, 0.3146, 0.0875], ["O", 0.6344, 0.7315, 0.9153], ["O", 0.0019, 0.1428, 0.3689], ["O", 0.056, 0.9449, 0.9048], ["Mg", 0.4297, 0.8263, 0.1515], ["O", 0.8428, 0.9592, 0.5455], ["O", 0.7086, 0.4901, 0.4149], ["O", 0.6433, 0.2411, 0.3521], ["Mg", 0.6448, 0.2054, 0.9568], ["Mg", 0.7028, 0.7227, 0.0786], ["O", 0.9749, 0.1565, 0.0808], ["O", 0.4757, 0.9737, 0.7501], ["Mg", 0.0806, 0.9628, 0.7224], ["O", 0.5203, 0.7144, 0.4595], ["O", 0.8696, 0.3358, 0.3027], ["O", 0.3325, 0.4461, 0.1533], ["Tb", 0.476, 0.4352, 0.7041], ["Mg", 0.4777, 0.6635, 0.9395], ["Mg", 0.1009, 0.2464, 0.0103], ["Mg", 0.0227, 0.7742, 0.1293], ["Mg", 0.6698, 0.6351, 0.4902], ["Mg", 0.0923, 0.4547, 0.8414], ["Mg", 0.8505, 0.4086, 0.4681], ["O", 0.3116, 0.3219, 0.7621], ["O", 0.6672, 0.0409, 0.0019], ["O", 0.306, 0.9363, 0.0863], ["Tb", 0.7497, 0.2804, 0.6872], ["Mg", 0.2167, 0.9107, 0.2397], ["O", 0.72, 0.4307, 0.8405], ["O", 0.5837, 0.9828, 0.4097], ["Mg", 0.0877, 0.5954, 0.359], ["O", 0.8776, 0.7248, 0.0551], ["O", 0.884, 0.709, 0.7136], ["Tb", 0.9068, 0.0741, 0.9012], ["Tb", 0.3734, 0.3453, 0.9423], ["O", 0.4748, 0.1054, 0.2191], ["Mg", 0.5665, 0.4003, 0.4524], ["Tb", 0.6315, 0.9143, 0.8525], ["O", 0.5817, 0.3146, 0.5996], ["O", 0.0414, 0.298, 0.8632], ["Tb", 0.244, 0.9035, 0.9126], ["Mg", 0.3251, 0.0935, 0.1469], ["O", 0.0161, 0.4688, 0.4511], ["O", 0.9591, 0.546, 0.8945], ["Mg", 0.9466, 0.0978, 0.5603], ["Tb", 0.7111, 0.4236, 0.2353], ["Tb", 0.2365, 0.6489, 0.7934], ["O", 0.3973, 0.6719, 0.0933], ["O", 0.8177, 0.0263, 0.278], ["O", 0.6553, 0.1064, 0.64], ["O", 0.252, 0.0623, 0.3033], ["O", 0.2572, 0.5939, 0.4032]]}, "structure_after_r2scan": {"lattice_angstrom": [[11.675, 0.012, 0.107], [0.012, 11.459, -0.118], [0.107, -0.118, 11.353]], "sites_fractional": [["O", 0.4892, 0.499, 0.8999], ["O", 0.4084, 0.1167, 0.5326], ["Tb", 0.1574, 0.2063, 0.732], ["O", 0.2642, 0.2135, 0.0555], ["Mg", 0.5067, 0.1345, 0.7061], ["Mg", 0.5997, 0.8191, 0.3456], ["Mg", 0.4822, 0.5366, 0.1677], ["Mg", 0.9403, 0.5594, 0.0716], ["O", 0.055, 0.8995, 0.2394], ["Tb", 0.9848, 0.5821, 0.6159], ["O", 0.0288, 0.7178, 0.4722], ["Mg", 0.6349, 0.459, 0.9832], ["Tb", 0.9615, 0.764, 0.8818], ["O", 0.8396, 0.4212, 0.0754], ["Mg", 0.3435, 0.4492, 0.3471], ["Mg", 0.3102, 0.2527, 0.4884], ["Mg", 0.8207, 0.8563, 0.6762], ["O", 0.7928, 0.2264, 0.867], ["O", 0.1544, 0.2148, 0.5448], ["Mg", 0.5205, 0.2702, 0.2277], ["O", 0.3816, 0.407, 0.5158], ["Mg", 0.9453, 0.3185, 0.1553], ["Tb", 0.723, 0.6008, 0.7557], ["Mg", 0.8729, 0.3821, 0.9052], ["O", 0.6405, 0.568, 0.1211], ["O", 0.6006, 0.8434, 0.1722], ["Mg", 0.5875, 0.1706, 0.479], ["Tb", 0.4739, 0.7483, 0.6514], ["O", 0.5111, 0.4297, 0.3042], ["O", 0.5894, 0.5739, 0.6282], ["O", 0.1427, 0.7373, 0.9888], ["O", 0.3739, 0.7671, 0.849], ["O", 0.1384, 0.5089, 0.6898], ["Mg", 0.0679, 0.3036, 0.4193], ["O", 0.2409, 0.4994, 0.9261], ["O", 0.6582, 0.8201, 0.6616], ["O", 0.3172, 0.8284, 0.5612], ["O", 0.0555, 0.6231, 0.1963], ["O", 0.8198, 0.9124, 0.8387], ["Mg", 0.3588, 0.7305, 0.4173], ["Mg", 0.9828, 0.0555, 0.2175], ["Mg", 0.8303, 0.1826, 0.3636], ["Tb", 0.2191, 0.5801, 0.0957], ["Tb", 0.9116, 0.865, 0.3951], ["O", 0.0916, 0.3879, 0.1121], ["O", 0.8303, 0.4758, 0.633], ["O", 0.081, 0.9617, 0.5414], ["O", 0.3597, 0.5932, 0.6706], ["Mg", 0.1418, 0.076, 0.4345], ["O", 0.3675, 0.8512, 0.3056], ["Mg", 0.2231, 0.325, 0.1865], ["Mg", 0.1468, 0.808, 0.5563], ["Tb", 0.6533, 0.0341, 0.2008], ["O", 0.9861, 0.0996, 0.7302], ["O", 0.1109, 0.7806, 0.7285], ["O", 0.7532, 0.7724, 0.3977], ["O", 0.5265, 0.252, 0.8319], ["O", 0.2297, 0.0288, 0.7602], ["Mg", 0.67, 0.9588, 0.5491], ["Mg", 0.2565, 0.5131, 0.5619], ["O", 0.8519, 0.2422, 0.5305], ["Mg", 0.415, 0.0158, 0.37], ["O", 0.2296, 0.3231, 0.3511], ["Mg", 0.3432, 0.9833, 0.6381], ["O", 0.5815, 0.3217, 0.075], ["O", 0.6295, 0.7298, 0.9144], ["O", 0.005, 0.1416, 0.3697], ["O", 0.0496, 0.9418, 0.9089], ["Mg", 0.4319, 0.8279, 0.1491], ["O", 0.8408, 0.9591, 0.5465], ["O", 0.7148, 0.5, 0.4113], ["O", 0.6598, 0.222, 0.3192], ["Mg", 0.642, 0.2092, 0.9486], ["Mg", 0.7012, 0.724, 0.0802], ["O", 0.9775, 0.1583, 0.0824], ["O", 0.4786, 0.9658, 0.7384], ["Mg", 0.0784, 0.9582, 0.7245], ["O", 0.5192, 0.7098, 0.4506], ["O", 0.8737, 0.3371, 0.3043], ["O", 0.3406, 0.4398, 0.1559], ["Tb", 0.4649, 0.4245, 0.7045], ["Mg", 0.4728, 0.6639, 0.9415], ["Mg", 0.1051, 0.243, 0.0113], ["Mg", 0.0264, 0.7749, 0.1289], ["Mg", 0.6768, 0.6505, 0.4849], ["Mg", 0.1007, 0.4494, 0.8504], ["Mg", 0.8514, 0.411, 0.4673], ["O", 0.31, 0.3151, 0.7725], ["O", 0.6629, 0.0481, 0.0009], ["O", 0.3087, 0.936, 0.0891], ["Tb", 0.7411, 0.2863, 0.6855], ["Mg", 0.2223, 0.9091, 0.2442], ["O", 0.7254, 0.4404, 0.8436], ["O", 0.5837, 0.9848, 0.4032], ["Mg", 0.0838, 0.5921, 0.3621], ["O", 0.8766, 0.7278, 0.0603], ["O", 0.8755, 0.7075, 0.7167], ["Tb", 0.9014, 0.077, 0.9044], ["Tb", 0.3825, 0.3426, 0.9511], ["O", 0.4711, 0.1111, 0.2242], ["Mg", 0.5608, 0.4478, 0.4708], ["Tb", 0.6277, 0.914, 0.8553], ["O", 0.5833, 0.3216, 0.5818], ["O", 0.0411, 0.2963, 0.8674], ["Tb", 0.238, 0.9019, 0.9179], ["Mg", 0.326, 0.0933, 0.153], ["O", 0.0183, 0.4653, 0.4563], ["O", 0.9722, 0.5498, 0.8966], ["Mg", 0.941, 0.097, 0.5656], ["Tb", 0.7138, 0.4187, 0.2366], ["Tb", 0.2325, 0.6477, 0.8015], ["O", 0.3971, 0.669, 0.1001], ["O", 0.8266, 0.0202, 0.2748], ["O", 0.6552, 0.11, 0.6289], ["O", 0.2552, 0.061, 0.3122], ["O", 0.2552, 0.5935, 0.4006]]}, "run_times": ["r²SCAN and HSE06 on the channel's crystal in our DFT code (4 atoms): 11 s on 16 vCPUs (Intel Xeon).", "melt, quench and vibrations of the glass with PET-MAD, 6 runs (116 atoms): 1,697 to 2,858 s each on 4 vCPUs (AMD EPYC).", "r²SCAN relaxation of the glass in our DFT code, 6 runs (116 atoms): 126 to 514 s each on 16 vCPUs (Intel Xeon).", "levels of the glass in our DFT code, once with HSE06 and twice with dielectric-dependent PBE0, 6 runs (116 atoms): 376 to 1,249 s each on 16 vCPUs (Intel Xeon).", "melt and quench of the insulator on the channel with PET-MAD, 10 runs (306 atoms): 1,221 to 1,643 s each on 16 vCPUs (AMD EPYC, Intel Xeon).", "r²SCAN relaxation of the stack in our DFT code, 10 runs (396 atoms): 517 to 2,333 s each on 16 vCPUs (Intel Xeon)."]}